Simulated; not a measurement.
{"fragment": "WO(CH3)F3", "formula": "WCH3OF3", "face": "W(110)", "about": "Part of a network of reactions for the thermal atomic layer deposition of W on itself. The slab was cut from the crystal at rev-vdW-DF2's lattice (a = 3.172 Å), and is 6.7 Å thick, with its lowest 50% of atoms held. In rev-vdW-DF2's tests of this slab with Cl, CO and an adatom, a finer k-mesh than the energies' moved an energy of adsorption by up to 0.04 eV (2.1%), a wider cell (where the site was the same) by 0.010 eV (0.5%), and more held layers by 0.02 eV (0.8%), where the percentages are of those energies' mean size.", "method": "Plane-wave PAW DFT. rev-vdW-DF2 made the structures and vibrations, from starts that learned potentials proposed, and r²SCAN+rVV10, optB88-vdW and RPBE are single points on those structures. optB88-vdW is close kin to rev-vdW-DF2, so their agreement shows little, and RPBE has no dispersion, so it binds large fragments too weakly. A star marks what is adsorbed. Each fragment is alone in its cell on a clean face, where a film that grows is crowded and rough. Energies are electronic, with no zero-point energy unless they say so. The slab is W64, with its lowest 32 atoms held, in a cell of 1.14 nm² by 25 Å, with a dipole correction. Its k-mesh is 3×3 for structures and 3×3 for energies, which are extrapolated from a Gaussian smearing of 0.2 eV. Each energy had a search for lower electronic states. rev-vdW-DF2's also tested for a magnet, and the other methods have spin only where it found one. Free molecules and solids were relaxed in rev-vdW-DF2 too, in cells and meshes of their own, and each method has one cutoff for them and the slab. Atoms count as bonded within 1.22 times the sum of their covalent radii plus 0.1 Å, and hollows of different stacking aren't told apart. Wavenumbers are with the slab held still, so by the reduced mass the stretch of a bond to one of its atoms is too low, by up to about half where that atom is much the lighter.", "search": "The learned potential PET-MAD relaxed 112 starts, which were made by docking it at random sites. It then tried 96 changes to the lowest. Another learned potential relaxed 144 more starts. DFT relaxed 5 of the proposed structures.", "known_errors": ["Against 9 binding energies of H, O and small molecules on Ru, Rh and Ir, derived from measurements, the mean absolute error was 0.33 eV (29% of the mean size) in rev-vdW-DF2, 0.49 (43%) in r²SCAN+rVV10, 0.33 (29%) in optB88-vdW and 0.29 (25%) in RPBE. In rev-vdW-DF2, all of them were too strong. RPBE's error is mostly that of NH₃ and two alkanes, which it binds too weakly or not at all. In rev-vdW-DF2, 7 differences between them of over 0.2 eV (0.61 on average) were 25% off, and 100% had the right sign. So rev-vdW-DF2 missed our pass mark (0.2 eV and 25%, with differences under 50% off and 85% right in sign). Trends between faces are barely tested. No measured case had a halogen, a precursor or a large ligand, or was on Mo or a compound.", "In all 26 whole reactions that were checked against tabulated enthalpies (of metal halides, carbonyls and RuO₄), all four methods put the way from the gaseous precursor to the film too far uphill, by a mean 1.6 to 1.9 eV a molecule (47% to 57% of the mean size). Their spread doesn't show this error, and how it's shared among the steps is unknown.", "A random 75 early fragments were searched again, about three times as hard and from another seed. In rev-vdW-DF2 that found a state over 0.1 eV lower (3% of a mean formation energy) in 6 of them, by at most 0.8 eV. The larger ones among them had had about 50 to 65 starts on PET-MAD, where later ones have 112."], "first_starts_that_became_something_else_on_PET-MAD": {"WO(CH3)F2* + F*": 35, "W(CH3)F3* + O*": 4, "WO(CH3)F* + 2 F*": 4, "W(CH3)F2* + F* + O*": 1, "others": 1}, "formation_energy_eV": {"reaction": "W(solid) + CH4(g) + 3 HF(g) + H2O(g) → WO(CH3)F3* + 3 H2(g)", "rev-vdW-DF2": -3.7, "r²SCAN+rVV10": -4.25, "optB88-vdW": -4.05, "RPBE": -1.93, "range": "2.32 eV, 67% of their mean size (0.55 eV without RPBE)", "signs": "agree"}, "in_rev-vdW-DF2": {"bonded": "W to 4 W; C to 1 W; H to 1 W; F to 1 W (×2); O to 3 W", "bonds_to_the_slab_Å": {"W1–W(s)": [2.6, 2.85, 2.88, 3.09], "C2–W(s)": [2.52], "H3–W(s)": [2.05], "F7–W(s)": [2.15], "F8–W(s)": [2.17], "O9–W(s)": [2.07, 2.09, 2.28]}, "own_bonds_Å": {"W1–C2": 2.17, "C2–H3": 1.16, "C2–H4": 1.1, "C2–H5": 1.1, "W1–F6": 1.89, "W1–F7": 2.1, "W1–F8": 2.01, "W1–O9": 2.14}, "bader_charge_e": -1.77, "bader_charges_e": {"W1": 1.73, "C2": -0.43, "H3": -0.05, "H4": 0.06, "H5": 0.04, "F6": -0.62, "F7": -0.69, "F8": -0.68, "O9": -1.12}, "work_function_eV": {"clean": 5.02, "with_it": 5.0}, "d_band_centre_of_the_bonded_atoms_when_clean_eV": 0.0, "largest_move_of_a_slab_atom_Å": 0.2, "wavenumbers_cm-1": "70 86 114 143 157 171 206 235 263 294 306 316 332 410 428 466 484 516 607 670 786 1261 1294 1427 2272 2927 3040", "poses_and_their_eV_above_it_on_the_structures_mesh": [["W to 4 W; C to 1 W; H to 1 W; F to 1 W (×2); O to 3 W", 0.0], ["W to 4 W; C to 1 W; H to 1 W; F to 1 W (×2); O to 1 W", 0.02], ["W to 4 W; F to 1 W (×3); O to 1 W", 0.19]], "structure_Å": "W1 0.00 0.00 2.14; C2 1.32 -1.63 2.70; H3 2.12 -2.16 2.04; H4 1.99 -1.14 3.42; H5 0.77 -2.46 3.16; F6 0.48 1.33 3.39; F7 -1.87 0.96 2.29; F8 -1.31 -1.52 2.22; O9 1.94 0.46 1.36; W(s) -1.23 -1.51 0.05; W(s) -2.09 1.13 0.16; W(s) 1.54 -1.46 0.20; W(s) 0.62 1.24 -0.06; W(s) 3.41 1.11 0.06"}, "doubts": ["Some of these results are doubtful; see the notes after them."], "notes_on_the_results": {"doubts": ["In DFT 1 of its 5 starts didn't stay whole, and the lowest of those became WO(CH3)F2* + F*, so this minimum may be a high and short-lived one, whose energy is no guide to how strongly the face binds it."]}, "run_times": ["a search for a fragment's poses with the learned potential PET-MAD (73 atoms): 805 s on 16 vCPUs (Intel Xeon).", "relaxations with a learned potential, and not DFT (73 atoms): 20 s on one shared H100.", "rev-vdW-DF2 relaxation of a slab, 6 runs (64 to 73 atoms): 78 to 1,493 s each on 16 vCPUs (AMD EPYC, Intel Xeon).", "rev-vdW-DF2 single point on a slab, with a search for lower electronic states, 4 runs (64 to 73 atoms): 122 to 1,264 s each on 16 vCPUs (AMD EPYC, Intel Xeon).", "r²SCAN+rVV10 single point on a slab, with a search for lower electronic states, 2 runs (64 to 73 atoms): 151 to 544 s each on 16 vCPUs (AMD EPYC, Intel Xeon).", "optB88-vdW single point on a slab, with a search for lower electronic states, 2 runs (64 to 73 atoms): 45 to 105 s each on 16 vCPUs (AMD EPYC).", "RPBE single point on a slab, with a search for lower electronic states, 2 runs (64 to 73 atoms): 29 to 48 s each on 16 vCPUs (AMD EPYC).", "rev-vdW-DF2 force constants of an adsorbate by finite differences in the DFT code, 2 runs (73 atoms): 848 to 1,829 s each on 16 vCPUs (AMD EPYC, Intel Xeon)."]}